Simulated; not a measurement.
{"formula": "Pd8GaTe2", "space_group": "C2/m", "property": "optical response and colour of a metal", "method": {"name": "r²SCAN", "program": "dft", "known_error": "In our tests on 21 metals, its reflectance near 633 nm missed the measured one by 4 percentage points in the median, but by 19 to 28 in copper, TiN and AuAl₂, and in an earlier test by 38 in VN."}, "notes": ["The spectrum is that of independent particles, without local fields or spin–orbit coupling. The free electrons' damping isn't calculated, but taken as 0.1 eV. The transitions between bands are smeared by 0.1 eV, and their lifetimes, which would smooth peaks and dips, are left out.", "A reflectance is a flat surface's at normal incidence, and the colour is that of its mirror reflection in daylight. They and ε are means over polarisations. The film is free-standing and has that mean ε, and the sunlight is AM1.5G. The sphere is far smaller than the wavelength, and a value for a range is a mean over photon energy.", "The lowest plasmon is taken as the first energy at which ε₁ rises through zero with an ε₂ under 2, or under 5 if that zero is sharp."], "values": {"unscreened_plasma_energy_of_free_electrons_eV": 3.67, "least_unscreened_plasma_energy_over_polarisations_eV": 3.19, "polarisation_of_plasmon_and_onset": "in the direction in which the crystal conducts best", "lowest_plasmon_eV": null, "interband_onset_eV": null, "reflectance_percent": {"450 nm": 48, "550 nm": 53, "633 nm": 55, "650 nm": 55}, "permittivity_at_633_nm": {"ε1": -2.6, "ε2": 18}, "interband_ε2": {"0.5 eV": 81, "0.75 eV": 46, "1 eV": 34, "1.25 eV": 27, "1.5 eV": 21, "2 eV": 17, "3 eV": 9.9, "5 eV": 6.3}, "plasmonic_quality_−ε1/ε2_at_633_nm": 0.15, "colour_CIELAB": {"L*": 78, "a*": -1, "b*": 5, "C*": 5}, "sunlight_absorbed_by_an_opaque_piece_percent": 41, "daylight_through_a_10_nm_film_percent": 28, "width_of_hyperbolic_range_eV": 0.0, "absorption_of_a_small_sphere_in_water_um2_per_um3": {"400 to 700 nm": 20, "700 to 1350 nm": 5.8}, "mean_interband_ε2_from_800_to_2500_nm": 38}, "structure": {"cell": {"a": 14.261, "b": 4.259, "c": 6.613, "beta": 114.29}, "sites": [["Pd", "4i", 0.0843, 0, 0.431], ["Pd", "4i", 0.1694, 0, 0.9422], ["Pd", "4i", 0.3167, 0, 0.728], ["Pd", "4i", 0.4709, 0, 0.1805], ["Ga", "2a", 0, 0, 0], ["Te", "4i", 0.3271, 0, 0.3319]], "relaxed_in": "r²SCAN", "starting_structure": "a calculated one from the Alexandria database"}, "ground_state": {"method": "r²SCAN", "program": "dft", "energy_above_hull_meV_per_atom": 20, "magnetic_order": "none"}, "notes_on_the_results": {"notes": ["The free electrons' plasma energy is 3.67 eV (3.9 along b, 3.9 nearly perpendicular to the ab plane and 3.2 at 9° from a). The plasmon is given for light polarised in the direction in which the crystal conducts best. That polarisation's ε₁ first rises through zero at 3.94 eV, but with an ε₂ of 8.5 that is too damped to count as a plasmon. That polarisation has no plasmon up to 24 eV.", "For light polarised in the direction in which the crystal conducts best, the ε₂ of the transitions between bands is already over 1 at 0.3 eV, the lowest energy that is looked at, so no onset is given.", "At 633 nm, depending on the polarisation, the reflectance runs from 53 to 57%, a contrast of 4 points.", "The absorption of a small sphere of it in water has no strong, clear peak between 0.5 and 5 eV, but rises to 68 μm² per μm³ by 5 eV. The sphere's plasmon needs ε₁ near −3.5 and a small ε₂.", "From 4.73 eV to 5.61 eV, ε₁ is negative for one polarisation and positive for another, and that is the widest of several such stretches. But to count as hyperbolic it has to be larger in size than ε₂ in both, and no such range is 0.05 eV wide. Within that stretch it comes nearest at 5.39 eV, where ε is −0.45 + 5.5i nearly perpendicular to the ab plane and 0.48 + 5.8i at 4° from a."]}, "run_times": {"this_property": ["r²SCAN single point with independent-particle optics (11 atoms, 360 k-points, 180-point k-mesh for the optics, 192 bands, k·p interpolation between the k-points): 45 s on 16 vCPUs (AMD EPYC)."]}}